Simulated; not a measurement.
{"formula": "TaW2Mo", "space_group": "Immm", "property": "Bader charges", "method": {"name": "r²SCAN, with Bader's analysis of the density", "program": "our DFT code", "known_error": "In our tests on over 100 crystals, our DFT code's and VASP's mean charges of an element differed by 0.01 e in the median, and by about 0.3 e at most, in perchlorates, where our DFT code's match a calculation with all the electrons."}, "notes": ["A Bader charge is not an oxidation state: in a salt it's usually smaller, and in an alloy it also counts how the atoms share the space.", "Our own script averages the atoms' charges, and gives any maximum of the density on a bond between two like atoms of a non-metal or metalloid to those atoms.", "Electrons between the atoms, as in an electride, count as an atom's unless the density has a maximum there.", "The values leave out spin–orbit coupling."], "structure": {"cell": {"a": 3.189, "b": 4.493, "c": 9.076}, "sites": [["Ta", "2a", 0, 0, 0], ["W", "4j", 0.5, 0, 0.2541], ["Mo", "2c", 0.5, 0.5, 0]], "relaxed_in": "r²SCAN", "starting_structure": "a calculated one from the Alexandria database"}, "values": {"mean_charges_e": {"Ta": 0.75, "W": -0.3, "Mo": -0.16}, "mean_basin_volumes_Å3": {"Ta": 14.4, "W": 17.3, "Mo": 15.9}}, "ground_state": {"method": "r²SCAN", "program": "our DFT code", "energy_above_hull_meV_per_atom": 6, "magnetic_order": "none"}, "run_times": {"this_property": ["Our DFT code, r²SCAN single point with Bader charges (4 atoms, 3,456 k-points): 47 s on 4 vCPUs (AMD EPYC)."]}}